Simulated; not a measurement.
{"formula": "LaTa2O5N", "space_group": "P1", "property": "relaxed structure and formation energy", "method": {"name": "r²SCAN", "program": "dft", "known_error": "On oxides and halides in our tests, it missed measured formation enthalpies by 0.07 eV per atom and volumes by 1% on average. Its competing phases and elements may have used any of our builds. Put on one zero, their energies agreed within 0.13 meV per atom in nine of ten, but about one magnetic run in fifty ended in another state."}, "notes": ["A learned potential took the relaxation's first steps, and DFT finished it. No distortion of lower symmetry was looked for, except any that an order of spins or orbitals brings, so the crystal may be unstable against one.", "The values with spin–orbit coupling rest on a further run, with no atom moved. All the others leave it out.", "The hull is built from a list of measured and predicted phases of these elements, in the same method. Most of those were relaxed by a learned potential and then loosely by DFT, which in a few left the potential's cell as it was.", "In our tests the cohesive energies of 22 transition metals missed by 0.4 eV per atom on average, and a compound carries its elements' errors in proportion.", "A label such as La1 counts that element's sites, in the structure's order.", "The formation energy is relative to double hcp La, bcc Ta, O₂ molecules and N₂ molecules.", "The gap in r²SCAN is typically 20 to 30% too narrow, by our tests."], "structure": {"cell": {"a": 5.506, "b": 7.677, "c": 11.165, "alpha": 89.94, "beta": 89.67, "gamma": 89.98}, "sites": [["La", "1a", 0, 0, 0], ["La", "1a", 0.0871, 0.5043, 0.9216], ["La", "1a", 0.4954, 0.5048, 0.4315], ["La", "1a", 0.5944, 0.9994, 0.4998], ["Ta", "1a", 0.0075, 0.7513, 0.3214], ["Ta", "1a", 0.0109, 0.258, 0.3213], ["Ta", "1a", 0.0794, 0.2445, 0.6083], ["Ta", "1a", 0.0921, 0.7549, 0.6114], ["Ta", "1a", 0.5041, 0.2547, 0.1087], ["Ta", "1a", 0.5056, 0.7458, 0.1071], ["Ta", "1a", 0.5787, 0.261, 0.8189], ["Ta", "1a", 0.5798, 0.7597, 0.8117], ["O", "1a", 0.1771, 0.1939, 0.1723], ["O", "1a", 0.1776, 0.8101, 0.1719], ["O", "1a", 0.185, 0.5013, 0.5831], ["O", "1a", 0.2715, 0.2163, 0.4378], ["O", "1a", 0.2727, 0.7891, 0.4341], ["O", "1a", 0.3177, 0.2153, 0.9412], ["O", "1a", 0.3213, 0.7881, 0.9414], ["O", "1a", 0.3977, 0.5009, 0.0881], ["O", "1a", 0.4153, 0.1995, 0.6725], ["O", "1a", 0.5856, 0.0021, 0.1088], ["O", "1a", 0.6681, 0.6995, 0.2529], ["O", "1a", 0.6699, 0.3033, 0.2527], ["O", "1a", 0.6975, 0.0009, 0.8476], ["O", "1a", 0.7704, 0.2855, 0.9924], ["O", "1a", 0.7786, 0.7166, 0.9983], ["O", "1a", 0.8183, 0.288, 0.4862], ["O", "1a", 0.822, 0.7164, 0.4825], ["O", "1a", 0.8927, 0.0019, 0.3352], ["O", "1a", 0.9183, 0.3049, 0.7566], ["O", "1a", 0.9201, 0.6978, 0.7576], ["N", "1a", 0.0901, 0.5016, 0.3124], ["N", "1a", 0.4201, 0.8059, 0.6682], ["N", "1a", 0.5052, 0.5012, 0.8223], ["N", "1a", 0.9943, 0.0029, 0.6085]], "relaxed_in": "r²SCAN", "before_relaxation": {"source": "a calculated one from the Materials Project", "space_group": "P1", "cell": {"a": 5.528, "b": 7.741, "c": 11.317, "alpha": 89.97, "beta": 89.6, "gamma": 89.96}, "sites": [["La", "1a", 0, 0, 0], ["La", "1a", 0.0929, 0.5047, 0.918], ["La", "1a", 0.4953, 0.5046, 0.4286], ["La", "1a", 0.6004, 0.9986, 0.5048], ["Ta", "1a", 0.0091, 0.7499, 0.3228], ["Ta", "1a", 0.0118, 0.2565, 0.3223], ["Ta", "1a", 0.0863, 0.2459, 0.6064], ["Ta", "1a", 0.0991, 0.7559, 0.6102], ["Ta", "1a", 0.5057, 0.256, 0.1067], ["Ta", "1a", 0.5075, 0.7479, 0.1055], ["Ta", "1a", 0.5854, 0.2597, 0.8197], ["Ta", "1a", 0.5854, 0.757, 0.8133], ["O", "1a", 0.1826, 0.1942, 0.1742], ["O", "1a", 0.1828, 0.8103, 0.1742], ["O", "1a", 0.1951, 0.5013, 0.5833], ["O", "1a", 0.2782, 0.2168, 0.4394], ["O", "1a", 0.2784, 0.7883, 0.4368], ["O", "1a", 0.3197, 0.2152, 0.9425], ["O", "1a", 0.3216, 0.7884, 0.9426], ["O", "1a", 0.4023, 0.5016, 0.0871], ["O", "1a", 0.4192, 0.1972, 0.6747], ["O", "1a", 0.5938, 0.0027, 0.1069], ["O", "1a", 0.6758, 0.6998, 0.2498], ["O", "1a", 0.6774, 0.3041, 0.2496], ["O", "1a", 0.7037, 0.0015, 0.8471], ["O", "1a", 0.7771, 0.2855, 0.9897], ["O", "1a", 0.7832, 0.7179, 0.9948], ["O", "1a", 0.8194, 0.2883, 0.4856], ["O", "1a", 0.821, 0.7165, 0.482], ["O", "1a", 0.8985, 0.0026, 0.3381], ["O", "1a", 0.9209, 0.3079, 0.7539], ["O", "1a", 0.9226, 0.6954, 0.7552], ["N", "1a", 0.0964, 0.5015, 0.3157], ["N", "1a", 0.4228, 0.8083, 0.6711], ["N", "1a", 0.5031, 0.501, 0.823], ["N", "1a", 0.9985, 0.0033, 0.6079]]}}, "values": {"formation_energy_eV_per_atom": -3.037, "energy_above_hull_meV_per_atom": 37, "cohesive_energy_eV_per_atom": 7.35, "band_gap_eV": 2.55, "gap_is_direct": false, "least_direct_gap_eV": 2.66, "density_g_per_cm3": 8.37, "volume_Å3_per_atom": 13.11, "magnetic_order": "none", "formation_energy_with_spin_orbit_eV_per_atom": -3.034, "band_gap_with_spin_orbit_eV": 2.52, "least_direct_gap_with_spin_orbit_eV": 2.63, "dimensions_of_bonding": 3, "is_polar": true, "nearest_neighbours_Å": {"Ta–N": 1.87, "Ta–O": 1.89, "La–O": 2.39}, "neighbours": {"La1": "8 O at 2.39 to 2.63 Å [1 more O at 3.45 Å]", "La2 and La3": "7 O at 2.40 to 2.70 Å and 1 N at 2.55 to 2.60 Å [more N from 3.40 Å]", "La4": "6 O at 2.46 to 2.65 Å and 2 N at 2.52 and 2.58 Å", "Ta1 and Ta2": "5 O at 1.95 to 2.13 Å and 1 N at 1.92 to 1.97 Å", "Ta3 and Ta7": "1 N at 1.89 to 1.91 Å and 5 O at 1.93 to 2.22 Å [TaNO₅ octahedron, uneven bonds, angles 76 to 102°]", "Ta4": "4 O at 1.93 to 2.23 Å and 2 N at 1.96 and 1.98 Å [TaO₄N₂ octahedron, uneven bonds, angles 74 to 103°]", "Ta5 and Ta6": "6 O at 1.89 to 2.16 Å [TaO₆ octahedron, uneven bonds, angles 79 to 101°]", "Ta8": "2 N at 1.87 and 2.03 Å and 4 O (3 at 2.00 to 2.04 and 1 at 2.38 Å) [TaN₂O₄ octahedron, uneven bonds, angles 73 to 105°]", "O1, O2, O3, O8, O9, O10, O11, O13, O18, O19 and O20": "2 Ta at 1.90 to 2.13 Å (130 to 154° apart) and 1 La at 2.39 to 2.66 Å", "O4, O6, O7, O16 and O17": "2 Ta at 1.97 to 2.18 Å (102 to 105° apart) and 2 La at 2.49 to 2.57 Å", "O5, O14 and O15": "2 Ta (1 at 1.94 to 1.97 and 1 at 2.22 to 2.38 Å) and 2 La at 2.49 to 2.54 Å", "O12": "2 Ta at 1.89 and 2.06 Å (137° apart) and 1 La at 2.70 Å", "N1, N2, N3 and N4": "2 Ta at 1.87 to 2.03 Å (133 to 156° apart) and 1 La at 2.52 to 2.60 Å"}, "shortest_distances_of_other_pairs_Å": {"Ta–Ta": 3.23, "La–Ta": 3.48, "La–La": 3.91}, "lowest_mixture_of_other_formulas": [{"formula": "LaTaO4", "space_group": "P2_1/c", "share_of_atoms": 0.667, "formation_energy_eV_per_atom": -3.521, "structure_is_from": "the Materials Project"}, {"formula": "TaON", "space_group": "P2_1/c", "share_of_atoms": 0.333, "formation_energy_eV_per_atom": -2.179, "structure_is_from": "the Materials Project"}], "energy_above_that_mixture_meV_per_atom": 37}, "notes_on_the_results": {"notes": ["Through its 8 O, La1 shares edges with 2 La and 6 Ta, and corners with 4 Ta. Through their 7 O and 1 N, La2 and La3 each share edges with 2 La and 6 Ta, and corners with 4 Ta. Through its 6 O and 2 N, La4 shares edges with 2 La and 6 Ta, and corners with 4 Ta. Through its 4 to 6 O and 0 to 2 N, each Ta shares edges with 3 La and 1 Ta, and corners with 2 La and 4 Ta (Ta–O/N–Ta 130 to 156°).", "Another structure of this formula, one from the Materials Project in space group P2_1, lies 11 meV per atom below the crystal. That structure has a formation energy of −3.048 eV per atom and 13.1 Å³ per atom, and is listed with 36 atoms in its primitive cell. On its own mesh of k-points, that structure's gap is 2.9 eV in r²SCAN.", "No moments survive from a start with parallel spins.", "The band gap is indirect, from the zone-boundary point k = (0, 0.5, 0) to Γ. The least direct gap lies at Γ. Here k is in the reciprocal axes of the conventional cell."]}, "run_times": {"relaxation_and_ground_state": ["The learned potential PET-MAD, first guess at the structure, which DFT may not use (36 atoms): 18 s on 4 vCPUs (Intel Xeon).", "r²SCAN single point, 3 runs (36 atoms): from 6 s (18 k-points) to 46 s (84 k-points) on 16 vCPUs, summing to 89 s.", "r²SCAN relaxation (36 atoms, 24 k-points, 9 steps): 51 s on 16 vCPUs (Intel Xeon).", "r²SCAN single point with band energies, 2 runs (36 atoms, 24 k-points): 40 s (bands at 29 k-points) and 43 s (bands at 104 k-points) on 16 vCPUs.", "r²SCAN+SOC single point with band energies (36 atoms, 18 k-points, bands at 13 k-points): 1.7 min on 16 vCPUs (Intel Xeon).", "Together these used 88 vCPU-minutes."]}}